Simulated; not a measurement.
{"title": "On ScF₃(100) at its fivefold site, BCl₃ hands one Cl to one Sc atom, and leaves with one of the surface's halogen atoms", "sort": "barrier of a ligand exchange", "process": "A model of a step in thermal atomic layer etching. Materials and reagents are varied systematically, so this pair needn't be a known or workable etch.", "equation": "F* + BCl₃ → Cl* + BFCl₂", "notation": "A star marks what is bound to the surface. Each gas is the one written molecule, though some would condense or form dimers, as those of Al and Ga do strongly.", "surface": "ScF₃(100) at its fivefold site. The reacting atom is one of the top Sc atoms, chosen for its low coordination. It starts with 5 F as neighbours, of which no F is terminal. Only paths that hand the ligand to that atom were searched.", "series": [{"series": "On fluorides and fluorinated surfaces, BCl₃ hands one Cl to a metal atom, and leaves with one of the surface's halogen atoms", "what_changes": "the surface", "here": "ScF₃(100) at its fivefold site"}, {"series": "On ScF₃(100) at its fivefold site, a reagent hands one Cl to one Sc atom, and leaves with one of the surface's halogen atoms", "what_changes": "the reagent", "here": "BCl₃"}, {"series": "On ScF₃(100) at its fivefold site, MCl₃ hands one Cl to one Sc atom, and leaves with one of the surface's halogen atoms", "what_changes": "the central atom M", "here": "B"}, {"series": "On ScF₃(100) at its fivefold site, a compound of B hands one Cl to one Sc atom, and leaves with one of the surface's halogen atoms", "what_changes": "the ligands that stay", "here": "BCl₃"}, {"series": "On ScF₃(100) at its fivefold site, BCl₃ hands one Cl after another to one Sc atom", "what_changes": "the number that the atom has already", "here": 0}, {"series": "On ScF₃(100) at its fivefold site, BL₃ hands one L to one Sc atom, and leaves with one of the surface's halogen atoms", "what_changes": "the ligand L", "here": "Cl"}], "method": {"slab": "The slab was cut from the crystal, at r²SCAN+rVV10's lattice, as a stoichiometric and nonpolar one whose ending the learned potential PET-MAD chose. Both its sides were relaxed in r²SCAN+rVV10 before its lowest atoms were held. For this record DFT relaxed all but the 35 held atoms of the slab's 120 (Sc₃₀F₉₀), in a periodic cell of 12.72 by 12.72 Å at 90° (1.62 nm²) that is 27.5 Å high.", "dft": "Plane-wave PAW DFT, with a cutoff of 570 eV (around which the plane waves fade out), the Γ point alone, Gaussian smearing of 0.02 eV and a dipole correction. Each gas is one molecule in a box, at the same cutoff. Structures were converged on r²SCAN+rVV10's own forces, to 0.03 eV/Å unless a doubt says otherwise, by our optimiser, in which a learned potential only chooses the next point. Each energy is then a single point with a search for lower electronic states, magnetic ones included. The values in HSE06-D3(BJ), rev-vdW-DF2, RPBE and ωB97M-V are such single points on r²SCAN+rVV10's structures, and not those methods' own minima or saddles. RPBE has no dispersion term, so can put a state that dispersion binds, as it does a large adsorbed molecule, far too high.", "search": "Paths were searched with the potential PET-MAD (PET-MAD-S 1.6, learned from r²SCAN without spin), with D3(BJ) added. From 48 choices of reacting atoms it relaxed 254 poses with the bonds half made, tried to climb from 41 of them to saddles, and drove the bonds from 20 other starts, and found 38 paths, repeats included. The choices were of these sorts: B goes to a bridging F of the same Sc atom; B goes to a terminal F that isn't bonded to that Sc atom. 3 of the lowest paths were then tried in DFT. The record gives one that runs downhill from the gas if there is one, and otherwise the lowest, preferring those without side reactions. Each saddle has a negative curvature in DFT, and was followed down on both sides. A lower path, or another reaction altogether, may exist. Any barrier between the gas and the path's start wasn't searched for in DFT. Where a path's products lie above its saddle, it was ranked mostly by their energy in the potential. The potential also searched for deeper bound states, from about 30 starts in which the ligand had already passed.", "zero_point_terms": "They are harmonic, from the vibrations of 12 atoms at and around the reacting bonds, with all the others held.", "warnings": "The optimiser's points go through the program's interface for dynamics, which can warn of a trajectory's energy whenever the search jumps to an unrelated structure. A real change of electronic state at a given structure shows against its single point, and is then listed as a doubt."}, "known_errors": ["This sort missed our check against the temperatures at which chlorosilanes begin to exchange Cl for F on fluoride powders, which tests only an order. Over 14 cases, the path's highest point over the free reagent in r²SCAN+rVV10 put 16 of 22 like pairs (73%) in the measured order, where the mark was 75% and chance gives 50%. No other reagent or sort of surface was tested. Si(CH₃)₄, which doesn't react, lay above SiCl₄ on 5 of the 5 fluorides that have both values, where the mark was 5 of 6. No single step's measured barrier was found.", "A search with twice the effort and another seed led DFT to a highest saddle or a product over 0.1 eV lower in 8 of 28 repeated cases (by up to 1.19 eV), and to another sort of outcome in 3. On bare oxides alone, it found a lower one in 4 of 7. A finer k-mesh changed 14 cases' energies by 0.003 eV on average (0.4% of their mean size), and by at most 0.01.", "Molecules and crystals passed our check of the changes between like cases, against measured or tabulated enthalpies, which include the vibrations that these energies lack. r²SCAN+rVV10's mean errors, with their shares of the enthalpies' mean size, were 0.17 eV (5%) for 19 sublimations of halides, 0.10 eV (9%) for 13 gaseous dimers and adducts, 0.31 eV (33%) for 9 gas reactions that each exchange two to four F for Cl (half of it from InF₃ alone) and 0.33 eV (35%) for 4 reactions that form gaseous acetylacetonates. In the first two groups its values mostly lie above the enthalpies. On r²SCAN+rVV10's structures the four shares were 4, 8, 50 and 52% in HSE06-D3(BJ); 11, 10, 39 and 46% in rev-vdW-DF2; 43, 42, 41 and 53% in RPBE; 4, 5, 35 and 24% in ωB97M-V.", "Energies are electronic ones, extrapolated to no smearing, with no zero-point, thermal or entropy terms and no spin–orbit coupling. They hold for this slab and coverage, and the slab's size wasn't varied for this case."], "doubts": ["Some of these results are doubtful; see the notes after them."], "reacting_bonds": {"site_and_mechanism": "B goes to a terminal F that isn't bonded to that Sc atom", "bonds_to_form": ["Cl123–Sc23", "B121–F112"], "bonds_to_break": ["B121–Cl123"]}, "outcome": "One saddle was found on the path. This path's largest rise is from the path's end to the products apart. Off this path, a larger rise is the leaving molecule's desorption (with any later settling of the surface), after the exchange, from the most strongly bound state that a separate search found.", "values": [{"quantity": "barrier", "definition": "The energy of the saddle less that of the adsorbed complex. The path itself starts 0.11 eV above the latter, and no barrier between those two was calculated.", "eV": {"r²SCAN+rVV10": 0.25, "HSE06-D3(BJ)": 0.33, "rev-vdW-DF2": 0.26, "RPBE": 0.27, "ωB97M-V": 0.28}, "agreement": "The slab's 4 methods with dispersion span 0.08 eV, or 32% of r²SCAN+rVV10's value.", "zero_point_term_to_add_eV": {"r²SCAN+rVV10": -0.01}}, {"quantity": "saddle's energy from the gas, for a later part of the step", "definition": "The energy of the saddle less that of the reactants apart. It's negative where the saddle lies below the gas's level.", "eV": {"r²SCAN+rVV10": -1.02, "HSE06-D3(BJ)": -0.86, "rev-vdW-DF2": -0.69, "RPBE": 0.26, "ωB97M-V": -1.04}, "agreement": "The slab's 4 methods with dispersion agree on the sign, and span 0.35 eV, or 34% of r²SCAN+rVV10's value. RPBE, without dispersion, has the opposite sign to r²SCAN+rVV10.", "zero_point_term_to_add_eV": {"r²SCAN+rVV10": 0.03}}, {"quantity": "reverse barrier, for a part of the step", "definition": "The energy of the saddle less that of the path's end.", "eV": {"r²SCAN+rVV10": 0.83, "HSE06-D3(BJ)": 0.85, "rev-vdW-DF2": 0.71, "RPBE": 0.69, "ωB97M-V": 0.89}, "agreement": "The slab's 4 methods with dispersion span 0.18 eV, or 22% of r²SCAN+rVV10's value.", "zero_point_term_to_add_eV": {"r²SCAN+rVV10": -0.03}}, {"quantity": "largest rise", "definition": "Each method's own largest rise from one state to a later one, between the reactants and the products, among the path's states that it calculated. In r²SCAN+rVV10 it's from the path's end to the products apart.", "eV": {"r²SCAN+rVV10": 1.3, "HSE06-D3(BJ)": 1.22, "rev-vdW-DF2": 0.98, "RPBE": 0.27, "ωB97M-V": 1.3}, "agreement": "The slab's 4 methods with dispersion span 0.32 eV, or 25% of r²SCAN+rVV10's value.", "zero_point_term_to_add_eV": {"r²SCAN+rVV10": -0.03}}, {"quantity": "adsorption energy", "definition": "The energy of the adsorbed complex less that of the reactants apart. It's negative where the gas binds. That state is a chemically bound adduct, with B121–F112 formed. Only places near the reacting sites were searched.", "eV": {"r²SCAN+rVV10": -1.27, "HSE06-D3(BJ)": -1.19, "rev-vdW-DF2": -0.95, "RPBE": -0.01, "ωB97M-V": -1.31}, "agreement": "The slab's 4 methods with dispersion agree on the sign, and span 0.36 eV, or 28% of r²SCAN+rVV10's value.", "zero_point_term_to_add_eV": {"r²SCAN+rVV10": 0.04}}, {"quantity": "reaction energy", "definition": "The energy of the products apart less that of the reactants apart. It's negative where the step releases energy. The surface after was relaxed from this path's end, and may not be in its lowest form.", "eV": {"r²SCAN+rVV10": -0.56, "HSE06-D3(BJ)": -0.49, "rev-vdW-DF2": -0.42, "RPBE": -0.22, "ωB97M-V": -0.63}, "agreement": "The slab's 4 methods with dispersion agree on the sign, and span 0.21 eV, or 38% of r²SCAN+rVV10's value. RPBE, without dispersion, has the same sign as r²SCAN+rVV10.", "zero_point_term_to_add_eV": {"r²SCAN+rVV10": 0.02}}, {"quantity": "reaction energy before anything leaves", "definition": "The energy of the path's end less that of the reactants apart.", "eV": {"r²SCAN+rVV10": -1.86, "HSE06-D3(BJ)": -1.72, "rev-vdW-DF2": -1.4, "RPBE": -0.43, "ωB97M-V": -1.93}, "agreement": "The slab's 4 methods with dispersion agree on the sign, and span 0.53 eV, or 28% of r²SCAN+rVV10's value. RPBE, without dispersion, has the same sign as r²SCAN+rVV10.", "zero_point_term_to_add_eV": {"r²SCAN+rVV10": 0.05}}, {"quantity": "desorption energy of what leaves", "definition": "The energy of the products apart less that of the path's end. It includes the surface's relaxation afterwards, and no barrier to it was searched for.", "eV": {"r²SCAN+rVV10": 1.3, "HSE06-D3(BJ)": 1.22, "rev-vdW-DF2": 0.98, "RPBE": 0.22, "ωB97M-V": 1.3}, "agreement": "The slab's 4 methods with dispersion agree on the sign, and span 0.32 eV, or 25% of r²SCAN+rVV10's value. RPBE, without dispersion, has the same sign as r²SCAN+rVV10.", "zero_point_term_to_add_eV": {"r²SCAN+rVV10": -0.03}}, {"quantity": "energy of the deepest bound state that a separate search found", "definition": "From the reactants apart. The potential proposed it, and DFT relaxed it. The way into it wasn't calculated. In it the exchange is done, and the molecule that is to leave is still adsorbed. It has the bonds Sc21–Cl122 2.83, Sc23–Cl123 2.63, Sc24–Cl123 2.52, Sc25–Cl124 2.71, F111–B121 1.44, F112–B121 1.32, B121–Cl122 1.91 and B121–Cl124 1.91 Å.", "eV": {"r²SCAN+rVV10": -2.08, "HSE06-D3(BJ)": -1.9, "rev-vdW-DF2": -1.59, "RPBE": -0.47, "ωB97M-V": -2.15}, "agreement": "The slab's 4 methods with dispersion agree on the sign, and span 0.56 eV, or 27% of r²SCAN+rVV10's value. RPBE, without dispersion, has the same sign as r²SCAN+rVV10."}, {"quantity": "rise from that state", "definition": "The energy of the leaving gas and the surface after the step, less that state's. It is the leaving molecule's desorption (with any later settling of the surface), after the exchange, from the most strongly bound state that a separate search found. It matters only if the molecule reaches that state. The other values count from the path's own states.", "eV": {"r²SCAN+rVV10": 1.52, "HSE06-D3(BJ)": 1.41, "rev-vdW-DF2": 1.17, "RPBE": 0.26, "ωB97M-V": 1.53}, "agreement": "The slab's 4 methods with dispersion span 0.36 eV, or 24% of r²SCAN+rVV10's value."}], "rate_constants": {"about": "log₁₀ of rates in s⁻¹ over one saddle at one site, by harmonic transition-state theory. Each takes its method's energies, and r²SCAN+rVV10's quantum vibrations of the atoms that the zero-point terms cover, with those under 50 cm⁻¹ raised to that. The spread is that of the methods with dispersion. It isn't the whole error, since tunnelling, other paths, anharmonic motion and the other atoms' entropy are left out. None is given where a barrier is too low for the theory, or from a molecule that the method binds by under 3kT. They haven't been checked against measurements, and aren't rates of growth or etching.", "tables": [{"of": "From the adsorbed complex over the saddle. The molecule can desorb instead, so this doesn't rank gases by how readily they react. The products lie above this saddle, so the whole step can be far slower. That saddle is only a later part's, and an earlier one may lie higher.", "rates": [{"celsius": 150, "log10_per_second": {"r²SCAN+rVV10": 10.2, "HSE06-D3(BJ)": 9.3, "rev-vdW-DF2": 10.1, "RPBE": null, "ωB97M-V": 9.9}, "spread_in_decades": 0.9}, {"celsius": 250, "log10_per_second": {"r²SCAN+rVV10": 10.8, "HSE06-D3(BJ)": 10.0, "rev-vdW-DF2": 10.7, "RPBE": null, "ωB97M-V": 10.5}, "spread_in_decades": 0.8}, {"celsius": 350, "log10_per_second": {"r²SCAN+rVV10": 11.2, "HSE06-D3(BJ)": 10.5, "rev-vdW-DF2": 11.1, "RPBE": null, "ωB97M-V": 10.9}, "spread_in_decades": 0.7}]}, {"of": "Backwards from the path's end over the saddle. The molecule can desorb instead, so this doesn't rank gases by how readily they react. That saddle is only a later part's, and an earlier one may lie higher.", "rates": [{"celsius": 150, "log10_per_second": {"r²SCAN+rVV10": 3.4, "HSE06-D3(BJ)": 3.2, "rev-vdW-DF2": 4.9, "RPBE": 5.1, "ωB97M-V": 2.7}, "spread_in_decades": 2.2}, {"celsius": 250, "log10_per_second": {"r²SCAN+rVV10": 5.3, "HSE06-D3(BJ)": 5.1, "rev-vdW-DF2": 6.5, "RPBE": 6.7, "ωB97M-V": 4.8}, "spread_in_decades": 1.7}, {"celsius": 350, "log10_per_second": {"r²SCAN+rVV10": 6.6, "HSE06-D3(BJ)": 6.4, "rev-vdW-DF2": 7.6, "RPBE": 7.7, "ωB97M-V": 6.1}, "spread_in_decades": 1.5}]}]}, "notes": ["The potential also found a route to the products apart with no saddle, whose top it puts at -0.5 eV, so the gas may be able to leave without crossing this one."], "states": {"about": "All of these are r²SCAN+rVV10's, unless a key names another method. An atom's number is its place in the cell, and a bonded neighbour is any atom within about 1.3 times the sum of the covalent radii, which at a saddle can be a mere contact. Energies count from the surface before the step, with any arriving gas far away. An imaginary wavenumber is from DFT's curvature along a direction that the optimiser's model gave, so its size is a lower limit. Stiff vibrations are the harmonic ones above 1300 cm⁻¹, of the atoms around the reacting bonds alone. A slab's gap and edges are those of the whole thin slab at its k-points, surface states and underside included, so they aren't the material's own. Where a molecule has no bound empty level, its LUMO is a state of its box. The dipole is the whole cell's, and is positive where its positive end is on top. A bond is called parted once it's over a fifth longer than at first, so its atoms can still be bonded neighbours.", "in_order": [{"state": "the surface before the step", "is": "a minimum", "bonded_neighbours_Å": {"Sc23": "F70 1.92, F97 1.98, F98 1.99, F99 1.99, F92 1.99", "F112": "Sc24 1.83"}, "bader_charges_e": {"Sc23": 2.27, "F112": -0.69}, "gap_eV": {"r²SCAN+rVV10": 5.96, "HSE06-D3(BJ)": 7.66}, "band_edges_from_the_vacuum_eV": {"r²SCAN+rVV10": {"highest_filled": -10.08, "lowest_empty": -4.12}, "HSE06-D3(BJ)": {"highest_filled": -11.18, "lowest_empty": -3.52}}, "dipole_e_Å": 0.01}, {"state": "the arriving gas", "is": "a molecule of BCl₃", "lengths_Å": {"B121–Cl123": 1.74}, "bonded_neighbours_Å": {"B121": "Cl122 1.74, Cl123 1.74, Cl124 1.74", "Cl123": "B121 1.74"}, "bader_charges_e": {"B121": 2.12, "Cl123": -0.71}, "homo_lumo_gap_eV": {"r²SCAN+rVV10": 5.6, "HSE06-D3(BJ)": 6.52}}, {"state": "the adsorbed complex", "is": "a minimum off the path, the lowest that was found with the gas whole, which may lie at another site", "energy_eV": -1.27, "lengths_Å": {"B121–Cl123": 1.77, "B121–F112": 1.44, "Cl122–Sc23": 2.74}, "bonded_neighbours_Å": {"Sc23": "F70 1.97, F98 2.00, F97 2.00, F92 2.01, F99 2.05, Cl122 2.74", "F112": "B121 1.44, Sc24 2.09", "B121": "F112 1.44, Cl123 1.77, Cl124 1.90, Cl122 1.91", "Cl122": "B121 1.91, Sc23 2.74", "Cl123": "B121 1.77"}, "bader_charges_e": {"Sc23": 2.26, "F112": -0.85, "B121": 2.18, "Cl122": -0.69, "Cl123": -0.7, "sum over the atoms from the gas": 0.09}, "gap_eV": {"r²SCAN+rVV10": 4.36, "HSE06-D3(BJ)": 5.68}, "dipole_e_Å": 0.01, "other_bonds_since_the_reactants": "Sc23–Cl122 and Sc27–Cl124 formed"}, {"state": "the path's start", "is": "a minimum", "energy_eV": -1.16, "lengths_Å": {"Cl123–Sc23": 4.03, "B121–F112": 1.4, "B121–Cl123": 1.93}, "other_bonds_since_the_reactants": "Sc24–Cl123 and Sc27–Cl122 formed, and Sc24–F112 parted"}, {"state": "the saddle", "is": "a saddle", "energy_eV": -1.02, "lengths_Å": {"Cl123–Sc23": 2.81, "B121–F112": 1.36, "B121–Cl123": 2.33}, "angles_deg": {"B121–Cl123–Sc23": 149, "Cl123–B121–F112": 91}, "imaginary_wavenumber_per_cm": 137, "bonded_neighbours_Å": {"Sc23": "F70 1.95, F98 1.99, F92 1.99, F97 2.03, F99 2.06, Cl123 2.81", "F112": "B121 1.36, Sc24 2.39", "B121": "F112 1.36, Cl124 1.74, Cl122 1.81, Cl123 2.33", "Cl123": "B121 2.33, Sc24 2.67, Sc23 2.81"}, "bader_charges_e": {"Sc23": 2.26, "F112": -0.86, "B121": 2.2, "Cl123": -0.67}, "gap_eV": {"r²SCAN+rVV10": 5.08, "HSE06-D3(BJ)": 6.41}, "dipole_e_Å": 0.34, "other_bonds_since_the_reactants": "Sc24–Cl123 and Sc27–Cl122 formed, and Sc24–F112 parted"}, {"state": "the path's end", "is": "a minimum", "energy_eV": -1.86, "lengths_Å": {"Cl123–Sc23": 2.65, "B121–F112": 1.35, "B121–Cl123": 5.37}, "bonded_neighbours_Å": {"Sc23": "F70 1.98, F92 1.99, F98 1.99, F97 2.07, F99 2.08, Cl123 2.65", "F112": "B121 1.35", "B121": "F112 1.35, F114 1.48, Cl124 1.78, Cl122 1.96", "Cl123": "Sc24 2.51, Sc23 2.65"}, "bader_charges_e": {"Sc23": 2.26, "F112": -0.86, "B121": 2.31, "Cl123": -0.7}, "gap_eV": {"r²SCAN+rVV10": 4.26, "HSE06-D3(BJ)": 5.6}, "dipole_e_Å": 0.01, "other_bonds_since_the_reactants": "Sc24–Cl123, Sc27–Cl122 and F114–B121 formed, and Sc24–F112 parted"}, {"state": "the surface after the step", "is": "a minimum", "lengths_Å": {"Cl123–Sc23": 2.66}, "bonded_neighbours_Å": {"Sc23": "F70 1.98, F98 2.00, F92 2.00, F97 2.05, F99 2.08, Cl123 2.66", "Cl123": "Sc24 2.51, Sc23 2.66"}, "bader_charges_e": {"Sc23": 2.26, "Cl123": -0.7}, "gap_eV": {"r²SCAN+rVV10": 4.97, "HSE06-D3(BJ)": 6.31}, "band_edges_from_the_vacuum_eV": {"r²SCAN+rVV10": {"highest_filled": -8.89, "lowest_empty": -3.92}, "HSE06-D3(BJ)": {"highest_filled": -9.59, "lowest_empty": -3.29}}, "dipole_e_Å": 0.19, "other_bonds_since_the_reactants": "Sc24–Cl123 formed"}, {"state": "the leaving gas", "is": "a molecule of BCl₂F", "lengths_Å": {"B121–F112": 1.31}, "stiff_vibrations_per_cm": [1323], "bonded_neighbours_Å": {"F112": "B121 1.31", "B121": "F112 1.31, Cl122 1.74, Cl124 1.74"}, "bader_charges_e": {"F112": -0.84, "B121": 2.27}, "homo_lumo_gap_eV": {"r²SCAN+rVV10": 6.59, "HSE06-D3(BJ)": 7.53}}]}, "structures": {"about": "Positions in Å of the reacting groups and the atoms that hold them, with the vacuum along +z. The minima and saddles are r²SCAN+rVV10's. The slab is periodic in its plane, so two bonded atoms may be printed a cell apart.", "the path's start": "Sc23 8.92 1.26 15.87; Sc24 7.60 -2.56 16.22; Sc27 3.84 -1.28 15.97; F70 8.84 1.46 13.97; F92 10.79 0.64 16.14; F97 9.54 3.11 16.26; F98 7.07 1.81 16.32; F99 8.38 -0.68 15.89; F112 6.07 -3.44 17.85; F114 2.48 -4.88 18.16; B121 5.92 -2.50 18.88; Cl122 4.34 -1.48 18.55; Cl123 7.45 -1.36 18.56; Cl124 5.91 -3.18 20.51", "the saddle": "Sc23 8.86 1.13 15.89; Sc24 7.70 -2.44 16.10; Sc27 3.86 -1.24 15.96; F70 8.96 1.55 13.99; F92 10.74 0.53 16.16; F97 9.50 3.01 16.30; F98 7.00 1.81 16.06; F99 8.41 -0.76 15.20; F112 6.58 -2.86 18.18; F114 2.44 -5.01 18.19; B121 6.31 -1.79 18.98; Cl122 4.76 -0.94 18.61; Cl123 8.02 -0.57 17.97; Cl124 6.80 -1.86 20.64", "the path's end": "Sc23 8.83 1.05 15.92; Sc24 7.68 -2.40 16.07; Sc27 3.80 -1.27 16.01; F70 8.95 1.52 13.99; F92 10.73 0.50 16.10; F97 9.48 2.97 16.29; F98 6.99 1.80 16.10; F99 8.27 -0.75 15.04; F112 5.08 -4.00 18.29; F114 2.84 -4.45 18.13; B121 3.89 -3.71 18.87; Cl122 3.50 -1.82 18.52; Cl123 8.20 -0.69 17.83; Cl124 3.73 -4.03 20.61", "the deeper bound state": "Sc21 11.36 8.79 15.98; Sc23 8.81 1.07 15.89; Sc24 7.66 -2.34 16.01; Sc25 6.45 6.48 16.02; F70 8.91 1.64 13.98; F92 10.73 0.54 15.94; F97 9.49 3.03 16.34; F98 7.00 1.85 16.21; F99 8.07 -0.61 15.00; F111 9.87 5.55 18.05; F112 9.49 6.33 20.15; B121 9.24 6.54 18.87; Cl122 9.92 8.25 18.35; Cl123 8.41 -0.72 17.78; Cl124 7.35 6.42 18.57"}, "notes_on_the_results": {"doubts": ["The bond B121–F112 is already made at the path's start, so the reagent is chemically bound there. No saddle was located for that bond's forming, and in like steps that saddle is often the higher one."]}, "run_times": ["search for a molecule's low forms with the learned potential OrbMol-v2, 2 runs (4 atoms): 10 to 11 s each on 8 vCPUs (AMD EPYC).", "search for the step's paths with the learned potential PET-MAD and D3(BJ) (124 atoms): 4,591 s on 16 vCPUs (Intel Xeon).", "r²SCAN+rVV10 relaxation, with the learned potential PET-MAD choosing the steps, 13 runs (120 to 124 atoms): 54 to 263 s each on 16 vCPUs (AMD EPYC, Intel Xeon).", "r²SCAN+rVV10 single point, with a search for lower electronic states, 16 runs (120 to 124 atoms): 88 to 431 s each on 16 vCPUs (AMD EPYC, Intel Xeon).", "r²SCAN+rVV10 relaxation of a molecule in the DFT code, with the learned potential PET-MAD choosing the steps, 3 runs (4 atoms): 17 to 34 s each on 8 vCPUs (AMD EPYC, Intel Xeon).", "r²SCAN+rVV10 single point of a molecule in the DFT code, with a search for lower electronic states, 5 runs (4 atoms): 17 to 59 s each on 8 vCPUs (AMD EPYC, Intel Xeon).", "r²SCAN+rVV10 search for saddles and their ends in the DFT code, with the learned potential PET-MAD choosing the steps (124 atoms): 1,140 s on 16 vCPUs (AMD EPYC).", "rev-vdW-DF2 single point of a molecule in the DFT code, with a search for lower electronic states, 4 runs (4 atoms): 12 to 40 s each on 8 vCPUs (AMD EPYC, Intel Xeon).", "RPBE single point of a molecule in the DFT code, with a search for lower electronic states, 4 runs (4 atoms): 7 to 21 s each on 8 vCPUs (AMD EPYC, Intel Xeon).", "HSE06-D3(BJ) single point of a molecule in the DFT code, with a search for lower electronic states, 4 runs (4 atoms): 13 to 47 s each on 8 vCPUs (AMD EPYC, Intel Xeon).", "ωB97M-V single point of a molecule in the DFT code, with a search for lower electronic states, 4 runs (4 atoms): 33 to 99 s each on 8 vCPUs (AMD EPYC, Intel Xeon).", "rev-vdW-DF2 single point, with a search for lower electronic states, 4 runs (120 to 124 atoms): 55 to 143 s each on 16 vCPUs (AMD EPYC, Intel Xeon).", "RPBE single point, with a search for lower electronic states, 4 runs (120 to 124 atoms): 38 to 67 s each on 16 vCPUs (AMD EPYC, Intel Xeon).", "HSE06-D3(BJ) single point, with a search for lower electronic states, 2 runs (120 to 124 atoms): 437 to 691 s each on 16 vCPUs (AMD EPYC, Intel Xeon).", "ωB97M-V single point, with a search for lower electronic states, 2 runs (120 to 124 atoms): 2,180 to 2,543 s each on 16 vCPUs (Intel Xeon, Intel Xeon 6975P-C).", "rev-vdW-DF2 single points on 4 structures in the DFT code, with a search for lower electronic states (124 atoms): 646 s on 16 vCPUs (Intel Xeon).", "RPBE single points on 4 structures in the DFT code, with a search for lower electronic states (124 atoms): 203 s on 16 vCPUs (AMD EPYC).", "HSE06-D3(BJ) single points on 4 structures in the DFT code, with a search for lower electronic states (124 atoms): 7,263 s on 16 vCPUs (Intel Xeon).", "ωB97M-V single points on 4 structures in the DFT code, with a search for lower electronic states (124 atoms): 7,401 s on 16 vCPUs (AMD EPYC).", "r²SCAN+rVV10 force constants by finite differences in the DFT code, 5 runs (120 to 124 atoms): 801 to 2,683 s each on 16 vCPUs (AMD EPYC, Intel Xeon).", "r²SCAN+rVV10 force constants by finite differences in the DFT code, 2 runs (4 atoms): 57 to 177 s each on 8 vCPUs (AMD EPYC, Intel Xeon).", "search for bound states with the learned potential PET-MAD and D3(BJ) (124 atoms): 305 s on 16 vCPUs (Intel Xeon).", "HSE06-D3(BJ) single point, with a search for lower electronic states (120 atoms): 24 s on one H100.", "ωB97M-V single point, with a search for lower electronic states, 2 runs (120 atoms): 54 to 58 s each on one H200.", "search for low forms with the learned potential PET-MAD and D3(BJ) (120 atoms): 970 s on 16 vCPUs (AMD EPYC).", "HSE06-D3(BJ) single point, with a search for lower electronic states (120 atoms): 16 s on one H200.", "r²SCAN+rVV10 relaxation of a molecule in the DFT code, with the learned potential OrbMol-v2 choosing the steps, 2 runs (4 atoms): 14 to 22 s each on 16 vCPUs (AMD EPYC)."]}